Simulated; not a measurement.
{"formula": "AgPbBiBr6", "space_group": "P-31c", "property": "electric field gradients and quadrupole couplings", "method": {"name": "r²SCAN+rVV10", "program": "dft", "known_error": "In our tests on 74 crystals, 83 quadrupole couplings of various elements lay typically 10% from the measured ones, and within 25% four times in five, though small ones can be far off."}, "notes": ["The gradients are for atoms at rest. Vzz is the tensor's principal value of largest size. A coupling is the size of eQVzz/h, for the isotope's tabulated quadrupole moment Q (Stone, IAEA, INDC(NDS)-0833, 2021, and for Bi arXiv:2503.19488). The gradients are calculated with harder PAW data than usual, which can change the gradients at elements other than Bi by about a tenth.", "Spin–orbit coupling is left out, which can move the gradients at and beside Pb and Bi. In our tests it moved some heavy elements' by next to nothing, and Bi's in Bi₂Se₃ by over half.", "The remaining notes are on the crystal's structure and ground state.", "r²SCAN+rVV10 puts Cu's and Ag's filled d levels too high, so such a compound's gap is typically 1 to 2 eV too narrow, and can close.", "With spin–orbit coupling a gap in r²SCAN+rVV10 is usually too narrow, so it needn't be nearer the real one than the gap without."], "caution": "Some of these results are doubtful; see the notes after them.", "values": {"sites": {"Ag": {"Vzz_1e21_V_per_m2": -0.25, "asymmetry": 0.0}, "Pb": {"Vzz_1e21_V_per_m2": 2.31, "asymmetry": 0.0}, "Bi": {"Vzz_1e21_V_per_m2": 1.79, "asymmetry": 0.0, "Vzz_axis": "along c", "isotope": "209Bi", "quadrupole_coupling_size_MHz": 18.2, "highest_NQR_line_MHz": 3.04}, "Br": {"Vzz_1e21_V_per_m2": -21.3, "asymmetry": 0.97, "isotope": "79Br", "quadrupole_coupling_size_MHz": 159, "highest_NQR_line_MHz": 91.1}}}, "structure": {"cell": {"a": 7.204, "c": 13.144}, "sites": [["Ag", "2c", "1/3", "2/3", 0.25], ["Pb", "2b", 0, 0, 0], ["Bi", "2d", "2/3", "1/3", 0.25], ["Br", "12i", 0.0028, 0.3527, 0.1256]], "relaxed_in": "r²SCAN+rVV10", "starting_structure": "a calculated one from the Alexandria database"}, "ground_state": {"method": "r²SCAN+rVV10", "program": "dft", "energy_above_hull_meV_per_atom": 25, "magnetic_order": "none"}, "notes_on_the_results": {"notes": ["By Löwdin's projections, Bi's p orbital along the axis of Vzz holds 0.66 electrons, and the two across it 0.67 each on average. These counts move charge from anions to cations, so they compare only between sites with like neighbours, and to about 0.03 electron. In our tests an imbalance of under 0.2 electron followed the gradient poorly.", "Where the asymmetry is near 1, Vzz's sign and axis say little."]}, "run_times": {"this_property": ["r²SCAN+rVV10 single point with electric field gradients (18 atoms, 75 k-points, 800 eV cutoff): 30 s on 16 vCPUs (Intel Xeon).", "r²SCAN+rVV10 single point (18 atoms, 75 k-points): 9 s on 16 vCPUs (AMD EPYC).", "Together these used 10 vCPU-minutes."]}}